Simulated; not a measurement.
{"formula": "MgCo5MnO12", "space_group": "P1", "property": "effective masses", "method": {"name": "r²SCAN+U+rVV10 without spin–orbit coupling or phonons, as the bare bands' conductivity masses, averaged over each edge's carriers at 300 K", "program": "The DFT code and BoltzTraP2 26.3.1"}, "notes": ["A carrier's mass is the harmonic mean over directions.", "The distance to the next band is the least at one k-point, among the states within 0.1 eV of the edge.", "The moments are held in their order, which a real crystal may have lost at 300 K. Another order, even of nearly the same energy, can halve or double a heavy mass.", "Values are capped at 50 mₑ. A heavier mass is only rough, and the interpolation's noise can make it far too light.", "The calculated cell is nearly 6 copies of a smaller one. That folds the bands, so the next band can be the same one, brought from another wavevector.", "These masses can depend strongly on the U, and with the same U two codes differed by a quarter in one of our tests. Real carriers in such a crystal may hop as small polarons, which are left out.", "The remaining notes are on the crystal's structure and ground state.", "In our tests on oxides, the gap in r²SCAN with a U missed measured ones by 0.5 eV on average, and was about as often too wide as too narrow.", "r²SCAN+U+rVV10 can choose the wrong magnetic order, or give one to a crystal that really has none."], "caution": "Some of these results are doubtful; see the notes after them.", "structure": {"cell": {"a": 4.849, "b": 4.844, "c": 9.372, "alpha": 84.97, "beta": 79.88, "gamma": 59.94}, "sites": [["Mg", "1a", -0.0035, -0.0007, 0.008], ["Co", "1a", 0.0934, 0.9984, 0.7277], ["Co", "1a", 0.4202, 0.332, 0.746], ["Co", "1a", 0.5801, 0.9959, 0.2693], ["Co", "1a", 0.7536, 0.6653, 0.7476], ["Co", "1a", 0.9135, 0.3313, 0.2721], ["Mn", "1a", 0.2481, 0.66, 0.2742], ["O", "1a", 0.0546, 0.3141, 0.8503], ["O", "1a", 0.1252, 0.6538, 0.6416], ["O", "1a", 0.2079, 0.3285, 0.3724], ["O", "1a", 0.2707, -0.001, 0.1594], ["O", "1a", 0.3667, 0.6806, 0.8509], ["O", "1a", 0.464, 1.0022, 0.6424], ["O", "1a", 0.5521, 0.6585, 0.3719], ["O", "1a", 0.6292, 0.3232, 0.1599], ["O", "1a", 0.7335, 1.0009, 0.8504], ["O", "1a", 0.7788, 0.3391, 0.6431], ["O", "1a", 0.8787, 0.0003, 0.3726], ["O", "1a", 0.9547, 0.6695, 0.1598]], "relaxed_in": "r²SCAN+U+rVV10 (U = 2.3 eV on Co and 1.7 eV on Mn)", "starting_structure": "a calculated one from the Materials Project"}, "values": {"electron_mass_mₑ": "over 50", "electron_masses_by_direction_mₑ": {"at 10° from the normal to the ac plane": 30, "at 10° from a": 48, "at 3° from the normal to the ab plane": "over 50"}, "electron_mass_within_layers_mₑ": 37, "electron_density_of_states_mass_mₑ": 18, "effective_density_of_conduction_states_at_300_K_per_cm3": 1.9e+21, "distance_to_the_next_conduction_band_of_its_spin_eV": 0.06, "hole_mass_mₑ": 5.4, "hole_masses_by_direction_mₑ": {"at 19° from a": 3.3, "at 19° from the normal to the ac plane": 4.2, "normal to the ab plane": "over 50"}, "hole_mass_within_layers_mₑ": 3.7, "hole_density_of_states_mass_mₑ": 7.8, "effective_density_of_valence_states_at_300_K_per_cm3": 5.4e+20, "distance_to_the_next_valence_band_of_its_spin_eV": 0.01}, "ground_state": {"method": "r²SCAN+U+rVV10", "program": "dft", "energy_above_hull_meV_per_atom": 133, "magnetic_order": "antiferromagnetic", "kind_of_order_is_decided_in_this_method": false}, "notes_on_the_results": {"notes": ["Electrons: 30.0 mₑ at 10° from the normal to the ac plane, 47.8 at 10° from a and 280 at 3° from the normal to the ab plane, with a harmonic mean of 52. Within the layers the mass runs from 30.0 mₑ at 9° from the normal to the ac plane to 47.9 at 9° from a, with a harmonic mean of 36.9. Their density-of-states mass, with all bands and valleys, is 17.7 mₑ. At the edge's own wavevector, the next band of its spin lies 0.08 eV higher. Among the states within 0.1 eV of the edge, that vertical distance falls to about 0.06 eV.", "Holes: 3.27 mₑ at 19° from a, 4.18 at 19° from the normal to the ac plane and 130 normal to the ab plane, with a harmonic mean of 5.43. Within the layers the mass runs from 3.27 mₑ at 19° from a to 4.18 at 19° from the normal to the ac plane, with a harmonic mean of 3.67. Their density-of-states mass, with all bands and valleys, is 7.78 mₑ. At the edge's own wavevector, the next band of its spin lies 0.04 eV lower. Among the states within 0.1 eV of the edge, that vertical distance falls to about 0.01 eV.", "The gap of these bands, 1.52 eV, is well under HSE06's, 2.58, but HSE06 can overstate the gaps of such compounds, so either may be the nearer.", "The remaining notes are on the crystal's structure and ground state.", "The magnetic order is undecided, since the lowest states are too close to rank with confidence.", "The gap depends on the order: in r²SCAN+U+rVV10 and on the same k-points, another state, with a net moment of 2.0 μB per formula unit, has a gap that is 0.10 eV narrower."], "on_the_method": {"known_error": "We have no test on magnets or on bands as narrow as its electrons' and holes', whose masses depend strongly on the functional and the U, and whose real carriers often hop as small polarons."}}, "run_times": {"this_property": ["r²SCAN+U+rVV10 single point with band energies, 9 runs (38 atoms, 112 k-points, spin-polarised): from 81 s (bands at 14 k-points) to 4.4 min (bands at 160 k-points) on 16 vCPUs (AMD EPYC), summing to 29 min.", "BoltzTraP2, band interpolation and Boltzmann transport (38 atoms, 28 bands, 357 irreducible k-points): 12 s on 4 vCPUs (AMD EPYC).", "Together these used 7.7 vCPU-hours."]}}